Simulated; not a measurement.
{"formula": "Cs3Sr2PaSe6", "space_group": "C2/m", "property": "relaxed structure and formation energy", "method": {"name": "r²SCAN+rVV10", "program": "dft", "known_error": "On compounds of Pa to Cm in our tests, with or without rVV10, it missed over 50 measured formation enthalpies by 0.07 to 0.08 eV per atom and 147 volumes by 2.2% on average. Its competing phases and elements may have used any of our builds. Put on one zero, their energies agreed within 0.13 meV per atom in nine of ten, but about one magnetic run in fifty ended in another state."}, "notes": ["A learned potential took the relaxation's first steps, and DFT finished it. No distortion of lower symmetry was looked for, except any that an order of spins or orbitals brings, so the crystal may be unstable against one.", "The values with spin–orbit coupling rest on a further run, with no atom moved. All the others leave it out. With Pa to Cm we haven't tested the coupling's effect on the formation energy against measurement, and it can differ much between functionals and between programs.", "The hull is built from a list of measured and predicted phases of these elements, in the same method. Most of those were relaxed by a learned potential and then loosely by DFT, which in a few left the potential's cell as it was.", "In our tests the cohesive energies of Th to Cm missed by up to 1 eV per atom.", "A label such as Cs1 counts that element's sites, in the structure's order.", "The formation energy is relative to bcc Cs, fcc Sr (ferromagnetic in r²SCAN+rVV10, unlike the real metal; the moments lower that metal by about 8 meV per Sr atom), tetragonal Pa and trigonal Se.", "Our list of phases has no other structure of this formula, so none was compared.", "Few compounds of Pa have been made, so a missing competing phase is likelier than usual.", "Protactinium has no stable isotope, so this crystal is radioactive.", "The gap in r²SCAN+rVV10 is typically 20 to 30% too narrow, by our tests.", "With spin–orbit coupling a gap in r²SCAN+rVV10 is usually too narrow, so it needn't be nearer the real one than the gap without."], "values": {"formation_energy_eV_per_atom": -1.894, "energy_above_hull_meV_per_atom": 0, "cohesive_energy_eV_per_atom": 4.33, "band_gap_eV": 2.0, "gap_is_direct": true, "least_direct_gap_eV": 2.0, "density_g_per_cm3": 5.06, "volume_Å3_per_atom": 34.96, "magnetic_order": "none", "formation_energy_with_spin_orbit_eV_per_atom": -1.9, "band_gap_with_spin_orbit_eV": 1.85, "least_direct_gap_with_spin_orbit_eV": 1.85, "dimensions_of_bonding": 3, "is_polar": false, "nearest_neighbours_Å": {"Pa–Se": 2.8, "Sr–Se": 3.11, "Cs–Se": 3.54}, "neighbours": {"Cs1": "6 Se (4 at 3.54 and 2 at 3.76 Å)", "Cs2": "6 Se (2 at 3.54, 2 at 3.59 and 2 at 3.70 Å)", "Sr": "6 Se (2 at 3.11 and 4 at 3.12 Å) [SrSe₆ octahedron, angles 78 to 97°]", "Pa": "6 Se (4 at 2.80 and 2 at 2.81 Å) [PaSe₆ octahedron]", "Se1": "1 Pa at 2.81 Å, 2 Sr at 3.12 Å and 3 Cs (2 at 3.59 and 1 at 3.76 Å)", "Se2": "1 Pa at 2.80 Å, 2 Sr at 3.11 and 3.12 Å and 3 Cs (2 at 3.54 and 1 at 3.70 Å)"}, "lowest_mixture_of_other_formulas": [{"formula": "Cs3PaSe4", "space_group": "Cmmm", "share_of_atoms": 0.667, "formation_energy_eV_per_atom": -1.547, "structure_is_from": "Alexandria"}, {"formula": "SrSe", "space_group": "Fm-3m", "share_of_atoms": 0.333, "formation_energy_eV_per_atom": -2.388, "structure_is_from": "the Materials Project"}], "energy_above_that_mixture_meV_per_atom": -67}, "structure": {"cell": {"a": 7.664, "b": 13.236, "c": 8.65, "beta": 107.01}, "sites": [["Cs", "2a", 0, 0, 0], ["Cs", "4g", 0, 0.3236, 0], ["Sr", "4h", 0, 0.1656, 0.5], ["Pa", "2d", 0, 0.5, 0.5], ["Se", "4i", 0.2643, 0, 0.6955], ["Se", "8j", 0.2146, 0.3487, 0.6905]], "relaxed_in": "r²SCAN+rVV10", "before_relaxation": {"source": "a calculated one from the Alexandria database", "space_group": "C2/m", "cell": {"a": 7.783, "b": 13.46, "c": 8.728, "beta": 107.24}, "sites": [["Cs", "2a", 0, 0, 0], ["Cs", "4g", 0, 0.3263, 0], ["Sr", "4h", 0, 0.1659, 0.5], ["Pa", "2d", 0, 0.5, 0.5], ["Se", "4i", 0.2644, 0, 0.692], ["Se", "8j", 0.2136, 0.3495, 0.6892]]}}, "notes_on_the_results": {"notes": ["Through its 6 Se, Sr shares edges with 3 Sr and 3 Pa. Through its 6 Se, Pa shares edges with 6 Sr. That count leaves out Cs.", "The relaxed crystal is itself among the listed phases, one from Alexandria.", "No moments survive from a start with parallel spins.", "The band gap is direct, at a point near k = (0.08, 1, 0.4). Here k is in the reciprocal axes of the conventional cell."]}, "run_times": {"relaxation_and_ground_state": ["The learned potential PET-MAD, first guess at the structure, which DFT may not use (12 atoms): 13 s on 4 vCPUs (AMD EPYC).", "r²SCAN+rVV10 single point, 2 runs (12 atoms): 26 s (18 k-points) and 34 s (3×3×3 k-mesh, spin-polarised) on 4 vCPUs (Intel Xeon).", "r²SCAN+rVV10 single point (12 atoms, 100 k-points): 6 s on 16 vCPUs (AMD EPYC).", "r²SCAN+rVV10 relaxation (12 atoms, 3×3×3 k-mesh, 5 steps): 8 s on 16 vCPUs (AMD EPYC).", "r²SCAN+rVV10 single point with band energies, 3 runs (12 atoms, 3×3×3 k-mesh): from 8 s (bands at 22 k-points) to 13 s (bands at 62 k-points) on 16 vCPUs (AMD EPYC), summing to 32 s.", "r²SCAN+rVV10+SOC single point with band energies, 2 runs (12 atoms, 18 k-points): 10 s (bands at 13 k-points) and 17 s (with a search for the band edges over many further k-points) on 16 vCPUs (AMD EPYC).", "Together these used 24 vCPU-minutes."]}}